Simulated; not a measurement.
{"formula": "LaTaN3", "space_group": "C2/m", "property": "band gap", "method": {"name": "HSE06, without phonons or spin–orbit coupling", "program": "dft", "known_error": "In our tests HSE06 left no gap in two magnets that are measured to have one of about 1 eV or more."}, "notes": ["The calculation keeps the crystal's symmetry, so it could miss a gap that needs orbitals or charges to order, or atoms to pair."], "caution": "The crystal's structure or ground state is in some doubt; see the notes after the results.", "structure": {"cell": {"a": 19.681, "b": 4.352, "c": 3.764, "beta": 94.81}, "sites": [["La", "4i", 0.1019, 0, 0.4385], ["Ta", "4i", 0.2991, 0, 0.0211], ["N", "4i", 0.021, 0, 0.8833], ["N", "4i", 0.1974, 0, 0.9784], ["N", "4i", 0.3389, 0, 0.538]], "relaxed_in": "r²SCAN", "starting_structure": "a calculated one from the Alexandria database"}, "values": {"band_gap_eV": 0.0, "sizes_of_the_largest_moments_within_atomic_spheres_μB": {"N": 0.14}}, "ground_state": {"method": "r²SCAN", "program": "dft", "energy_above_hull_meV_per_atom": 130, "band_gap_eV": 0.0, "band_gap_with_spin_orbit_eV": 0.0, "magnetic_order": "ferromagnetic", "kind_of_order_is_decided_in_this_method": false}, "notes_on_the_results": {"notes": ["Neither spin has a gap at the Fermi level in HSE06.", "The remaining notes are on the crystal's structure and ground state.", "Another structure of this formula, one from the Materials Project in space group P2_1/c, lies 70 meV per atom below the crystal.", "The magnetic order is undecided, since the lowest states are too close to rank with confidence. DFT often gives a metal weak moments that the real one lacks, so this one's may not be real."]}, "run_times": {"this_property": ["HSE06 single point with band energies (10 atoms, 100 k-points, bands at 11 k-points, spin-polarised): 64 s on 16 vCPUs (AMD EPYC).", "PBEsol+U single point (10 atoms, 20 k-points, spin-polarised): 5 s on 4 vCPUs (AMD EPYC).", "HSE06 single point (10 atoms, 100 k-points, spin-polarised): 66 s on 16 vCPUs (AMD EPYC).", "Together these used 35 vCPU-minutes."]}}